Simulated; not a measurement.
{"formula": "Bi2ZrF11", "space_group": "Ibam", "property": "orbital make-up of the electronic states", "method": {"name": "r²SCAN, with Löwdin's projections of the states", "program": "our DFT code", "known_error": "In our tests on 61 crystals, our DFT code and VASP agreed within 0.05 eV on a centre and 1 point on a share nine times in ten, but another choice of orbitals often changes a share by 10 to 60% of itself, and typically moves a centre by 0.1 eV, or by 0.3 for an early metal's d and 0.7 for a metal's p."}, "notes": ["Our DFT code projects the states on free atoms' orbitals, made orthogonal by Löwdin's method, and our own script averages over energy, so counts and shares are approximate.", "A shell's centre is the mean energy of the middle 80% of its filled states, over all its element's atoms, and its marks are the means around their 10% and 90% points. Its count includes its share of the bonds, so a formally empty shell has one too.", "What a shell has below the lowest energy that is counted, as in the 2s bands of N, O and F, is left out, so its count can be short.", "Energies are from the Fermi level, and states are counted down to −12 eV, or −17 for Bi 6s. A shell may have gaps between its marks, so its centre is a mean and needn't be a level. Weight in a distant band can pull a mark far out, and the centre too.", "Densities of states are of both spins, and are converged to about 5%, except beside narrow peaks and in dips. Those at the Fermi level are averaged over about 0.1 eV, so beside a steep edge they take in its tail.", "The rest of the states lies in shells that aren't named, such as most elements' outer s, or in no orbital, as between the atoms. Most metals' empty p shells aren't projected on, so their neighbours' counts and shares take in part of that weight.", "These states are calculated without spin–orbit coupling, which would split Bi 6p."], "caution": "The crystal's structure or ground state is in some doubt; see the notes after the results.", "structure": {"cell": {"a": 8.164, "b": 10.231, "c": 10.512}, "sites": [["Bi", "8j", 0.1447, 0.316, 0], ["Zr", "4a", 0, 0, 0.25], ["F", "4d", 0.5, 0, 0], ["F", "8j", 0.1299, 0.7153, 0], ["F", "16k", 0.0948, 0.1699, 0.1509], ["F", "16k", 0.1944, 0.0642, 0.363]], "relaxed_in": "r²SCAN", "starting_structure": "a calculated one from the Alexandria database"}, "values": {"filled_shells": {"Bi 6s": {"electrons_per_atom": 1.7, "centre_eV": -7.36, "lower_mark_eV": -10.0, "upper_mark_eV": -0.5}, "Bi 6p": {"electrons_per_atom": 0.9, "centre_eV": -4.76, "lower_mark_eV": -5.7, "upper_mark_eV": -2.8}, "Zr 4d": {"electrons_per_atom": 1.4, "centre_eV": -4.23, "lower_mark_eV": -5.1, "upper_mark_eV": -2.8}, "F 2p": {"electrons_per_atom": 5.6, "centre_eV": -2.95, "lower_mark_eV": -4.9, "upper_mark_eV": -1.7}}, "states_at_the_fermi_level_per_eV_per_atom": 0.23, "mean_states_per_eV_per_atom_in_ranges_from_the_fermi_level": {"−1.5 to 0 eV": 0.19, "−0.3 to 0 eV": 0.21, "0 to 0.3 eV": 0.17, "0 to 1.5 eV": 0.048}, "shares_at_the_fermi_level_percent": {"F 2p": 60, "Bi 6s": 33, "Zr 4d": 3, "Bi 6p": 1, "the rest": 3}, "states_at_the_fermi_level_per_eV_per_atom_of_its_element": {"Bi 6s": 0.51, "Bi 6p": 0.019, "Zr 4d": 0.098, "F 2p": 0.17}}, "ground_state": {"method": "r²SCAN", "program": "our DFT code", "energy_above_hull_meV_per_atom": 83, "magnetic_order": "none"}, "notes_on_the_results": {"notes": ["Within 1.5 eV of the Fermi level the density of states, per eV and atom and averaged over about 0.1 eV, is highest (0.99) at the lower end of that range. Within 1.5 eV of the Fermi level it is lowest (0.000) at the upper end of that range.", "The remaining notes are on the crystal's structure and ground state.", "The ground state's Fermi level lies about 0.6 eV below a gap of about 4.4 eV, with 2 holes between them for every 28 atoms.", "By the formula's charges, its Bi has a partly filled s shell, so in the real crystal those ions may split into two valences and open a gap. In our tests BaBiO₃, SrBiO₃ and BiO₂ were metals with one Bi site, but had gaps in lower forms with two."]}, "run_times": {"this_property": ["Our DFT code, r²SCAN single point with density of states (28 atoms, 6×6×6 k-mesh, 10×10×10 k-mesh for the density of states): 83 s on 16 vCPUs (AMD EPYC)."]}}